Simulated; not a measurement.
{"formula": "Ti6WRh5", "space_group": "Cmmm", "property": "optical response and colour of a metal", "method": {"name": "r²SCAN", "program": "dft", "known_error": "In our tests on 21 metals, its reflectance near 633 nm missed the measured one by 4 percentage points in the median, but by 19 to 28 in copper, TiN and AuAl₂, and in an earlier test by 38 in VN."}, "notes": ["The spectrum is that of independent particles, without local fields or spin–orbit coupling. The free electrons' damping isn't calculated, but taken as 0.1 eV. The transitions between bands are smeared by 0.1 eV, and their lifetimes, which would smooth peaks and dips, are left out.", "A reflectance is a flat surface's at normal incidence, and the colour is that of its mirror reflection in daylight. They and ε are means over polarisations. The film is free-standing and has that mean ε, and the sunlight is AM1.5G. The sphere is far smaller than the wavelength, and a value for a range is a mean over photon energy. The dip is the lowest clear local minimum from 390 to 750 nm, and its place is only rough.", "The lowest plasmon is taken as the first energy at which ε₁ rises through zero with an ε₂ under 2, or under 5 if that zero is sharp. The strongest peak of energy loss can lie far higher. Over 8 eV ε₁ often grazes zero, so the plasmon can be many eV wide, and another zero could have counted. Its energy hasn't been tested against measurement."], "structure": {"cell": {"a": 4.346, "b": 13.044, "c": 6.286}, "sites": [["Ti", "4k", 0, 0, 0.2483], ["Ti", "8n", 0, 0.3344, 0.2497], ["W", "2b", 0.5, 0, 0], ["Rh", "2c", 0.5, 0, 0.5], ["Rh", "4i", 0, 0.1698, 0], ["Rh", "4j", 0, 0.1666, 0.5]], "relaxed_in": "r²SCAN", "starting_structure": "a calculated one from the Alexandria database"}, "values": {"unscreened_plasma_energy_of_free_electrons_eV": 4.08, "least_unscreened_plasma_energy_over_polarisations_eV": 3.61, "polarisation_of_plasmon_and_onset": "along c", "lowest_plasmon_eV": 11.45, "interband_onset_eV": null, "reflectance_percent": {"450 nm": 54, "550 nm": 58, "633 nm": 58, "650 nm": 57}, "permittivity_at_633_nm": {"ε1": 5.6, "ε2": 30}, "dip_in_reflectance": {"wavelength_nm": 400, "reflectance_percent": 49}, "interband_ε2": {"0.5 eV": 60, "0.75 eV": 31, "1 eV": 26, "1.25 eV": 27, "1.5 eV": 28, "2 eV": 30, "3 eV": 17, "5 eV": 12}, "colour_CIELAB": {"L*": 81, "a*": -1, "b*": 3, "C*": 3}, "sunlight_absorbed_by_an_opaque_piece_percent": 41, "daylight_through_a_10_nm_film_percent": 15, "width_of_hyperbolic_range_eV": 0.0, "absorption_of_a_small_sphere_in_water_um2_per_um3": {"400 to 700 nm": 11, "700 to 1350 nm": 4.6}, "mean_interband_ε2_from_800_to_2500_nm": 31}, "ground_state": {"method": "r²SCAN", "program": "dft", "energy_above_hull_meV_per_atom": 8, "magnetic_order": "none"}, "notes_on_the_results": {"notes": ["The free electrons' plasma energy is 4.08 eV (3.7 along a, 3.6 along b and 4.8 along c). The plasmon is given for light polarised along c, where the crystal conducts best. That polarisation's ε₁ first rises through zero at 1.24 eV, but with an ε₂ of 25 that is too damped to count as a plasmon. The lowest zero that is sharp, or has little loss, is the plasmon at 11.45 eV.", "Up to 8 eV, the mean ε₂ of the transitions between bands has a local peak of 23 at 3.8 eV. For light polarised along c, the ε₂ of the transitions between bands is already over 1 at 0.3 eV, the lowest energy that is looked at, so no onset is given. A clear window, in which it stays under 1 just above the plasmon, is looked for only where the plasmon lies under 5 eV.", "At 633 nm, depending on the polarisation, it reflects 59% along a, 60% along b and 54% along c, a contrast of 7 points by the unrounded values.", "The absorption of a small sphere of it in water has no strong, clear peak between 0.5 and 5 eV, but rises to 39 μm² per μm³ by 5 eV. The sphere's plasmon needs ε₁ near −3.5 and a small ε₂.", "From 2.20 eV to 2.57 eV, ε₁ is negative for one polarisation and positive for another, and that is the widest of several such stretches. But to count as hyperbolic it has to be larger in size than ε₂ in both, and no such range is 0.05 eV wide. Within that stretch it comes nearest at 2.47 eV, where ε is −0.87 + 23i along a, −1.9 + 25i along b and 2.3 + 27i along c."]}, "run_times": {"this_property": ["r²SCAN single point with independent-particle optics (12 atoms, 320 k-points, 80-point k-mesh for the optics, 203 bands, k·p interpolation between the k-points): 2.1 min on 4 vCPUs (AMD EPYC)."]}}